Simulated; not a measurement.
{"formula": "K2Cu2TiS4", "space_group": "P4_2/mcm", "property": "effective masses", "method": {"name": "r²SCAN without spin–orbit coupling or phonons, as the bare bands' conductivity masses, averaged over each edge's carriers at 300 K", "program": "The DFT code and BoltzTraP2 26.3.1", "known_error": "In our tests against HSE06 with spin–orbit coupling, r²SCAN's mean masses were 8% off for the electrons of 12 semiconductors and 13% off for the holes of nine, which were mostly too light."}, "notes": ["A carrier's mass is the harmonic mean over directions.", "The distance to the next band is the least at one k-point, among the states within 0.1 eV of the edge.", "The remaining notes are on the crystal's structure and ground state.", "r²SCAN puts Cu's and Ag's filled d levels too high, so such a compound's gap is typically 0.6 to 1.1 eV too narrow, and can close."], "structure": {"cell": {"a": 5.532, "c": 12.866}, "sites": [["K", "4i", 0.2589, 0.2589, 0], ["Cu", "4e", 0, 0.5, 0.25], ["Ti", "2b", 0, 0, 0.25], ["S", "8o", 0.2398, 0.2398, 0.3498]], "relaxed_in": "r²SCAN", "starting_structure": "a calculated one from the Materials Project"}, "values": {"electron_mass_mₑ": 1.2, "electron_masses_by_direction_mₑ": {"in the ab plane": 1.1, "along c": 1.7}, "electron_density_of_states_mass_mₑ": 1.1, "effective_density_of_conduction_states_at_300_K_per_cm3": 3e+19, "conduction_bottom_at": "Γ", "distance_to_the_next_conduction_band_eV": 0.03, "hole_mass_mₑ": 1.7, "hole_masses_by_direction_mₑ": {"in the ab plane": 1.6, "along c": 2.2}, "hole_density_of_states_mass_mₑ": 2.2, "effective_density_of_valence_states_at_300_K_per_cm3": 8e+19, "valence_top_at": "M", "distance_to_the_next_valence_band_eV": 0.0}, "ground_state": {"method": "r²SCAN", "program": "dft", "energy_above_hull_meV_per_atom": 0, "magnetic_order": "none"}, "run_times": {"this_property": ["r²SCAN single point with band energies (18 atoms, 32 k-points, bands at 24 k-points): 29 s on 4 vCPUs (Intel Xeon).", "r²SCAN single point with band energies, 4 runs (18 atoms, 32 k-points): from 12 s (bands at 127 k-points) to 28 s (bands at 320 k-points) on 16 vCPUs, summing to 86 s.", "BoltzTraP2, band interpolation and Boltzmann transport (18 atoms, 10 bands, 360 irreducible k-points): 4 s on 4 vCPUs (Intel Xeon).", "Together these used 25 vCPU-minutes."]}}